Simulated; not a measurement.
{"material": "P6/mmm YSi₂(11-20) on Cmce Ga(001)", "family": "joints between two conductors", "design": {"substrate": "Ga", "film": "YSi2 P6/mmm", "fit": 1}, "method": "One abrupt interface between two stoichiometric slabs in vacuum, at 0 K, with the film strained to the substrate. Indices are on the axes of each space group's standard setting. Each crystal was relaxed beforehand in r²SCAN+rVV10 in VASP. The learned potential PET-MAD ranked its faces and endings, and with D3 chose the arrangement, and but for magnetic metals and some other magnets set the film's thinning and inner displacements and each slab's far face, which DFT holds as they are. r²SCAN+rVV10 in our DFT code (PAW, 480 eV, dipole correction) relaxed up to 6 Å on each side of the interface, and the same atoms of each slab alone, for up to three pairs of endings. The values are those of the pair with the highest work of separation less the cost of its two cuts, which is the potential's less what the bare slabs gain in DFT.", "check_against_measurements": {"summary": "The works were compared with published values for 30 pairs. The 6 pairs of solid elements, whose values rest on estimated surface energies, were 0.27 J/m² off (root mean square), but the 24 of a metal on a carbide, nitride or boride, mostly measured as liquid drops and then raised by 28% (the median by which the solid metals' calculated surface energies exceed their liquids' measured surface tensions), were 1.3 J/m² too high on average, and their differences hardly beat predicting none (1.15 against 1.26 J/m²). The work functions of 41 faces, nearly all of elements, were 0.31 eV off, and 0.11 eV too low on average. Works between other compounds, and the distance, are unchecked. About a fifth of the library was added after this comparison: most of its magnets, ordered alloys and semimetals, every crystal of over 24 atoms, and those with Pr, Nd or a noble gas.", "properties": {"work of separation": {"bar": "missed, with an error in a change of 1.18 J/m², against a bar of 0.45 and 1.44 for predicting no change", "least_change_taken_as_resolved": "1.45 J/m²"}, "contact potential": {"bar": "missed, with an error in a change of 0.41 eV, against a bar of 0.30 and 0.82 for predicting no change", "least_change_taken_as_resolved": "0.45 eV"}}}, "warnings": ["Nothing tests how far the two crystals would react in time, or whether this interface could be grown. Other faces, endings or oxygen contents can give very different values."], "substrate": {"formula": "Ga", "space_group": "Cmce", "lattice_lengths_A": [4.465, 7.564, 4.483], "face": "(001)", "cells_in_the_ending": 1, "outer_planes_before_relaxing": "Ga, Ga at 0.8 Å, Ga at 2.2 Å, Ga at 3.0 Å", "bare_work_function_eV": 4.22}, "film": {"formula": "YSi2", "space_group": "P6/mmm", "lattice_lengths_A": [4.067, 4.067, 3.975], "face": "(11-20)", "cells_in_the_ending": 1, "outer_planes_before_relaxing": "YSi₂, YSi₂ at 2.0 Å", "on_the_relaxed_bare_face": "each element's outermost atom lies at a depth of 0.0 Å for Si and 0.2 Å for Y", "note": "The lattice lengths are the unstrained crystal's, and the bare levels the strained film's.", "bare_work_function_eV": 3.81}, "fit": "2 cells of YSi₂(11-20) on 3 of Ga(001), with [0001] along [010], in 50.7 Å² and 72 atoms; the film is strained by −4.9% and −4.9% in the plane and +5.3% along its normal", "values": {"work_of_separation_J_per_m2": 1.3, "shortest_distance_across_A": 2.52, "contact_potential_eV": -0.41}, "standard_errors": {}, "definitions": {"work_of_separation_J_per_m2": "The energy to part the interface into two relaxed slabs, with the film still strained.", "shortest_distance_across_A": "The shortest distance between an atom of the substrate and one of the film.", "contact_potential_eV": "The film's work function less the substrate's, on the bare faces that join."}, "search": ["the learned potential PET-MAD, with D3's dispersion, relaxed 32 placings, and has a work of separation of 1.42 J/m² for this one", "Ga ends, before relaxing and in one cell of its face, in Ga, Ga at 0.8 Å, Ga at 2.2 Å, Ga at 3.0 Å", "YSi₂ ends, before relaxing and in one cell of its face, in YSi₂, YSi₂ at 2.0 Å"], "other_endings": [], "bonding": "shortest distance across 2.52 Å (Si–Ga, the film's atom first); contacts within 1.17 times their covalent radii and 0.7 Å of both atoms' shortest: Si–Ga 9.9 per nm² at 2.52–2.71 Å, Y–Ga 7.9 per nm² at 3.00–3.14 Å", "structure": {"cell_A": [[-6.514, 3.845, 0.0], [-0.147, -7.69, 0.0], [0.0, 0.0, 38.4]], "symbols": "Ga Ga Ga Ga Ga Ga Ga Ga Ga Ga Ga Ga Ga Ga Ga Ga Ga Ga Ga Ga Ga Ga Ga Ga Ga Ga Ga Ga Ga Ga Ga Ga Ga Ga Ga Ga Y Si Si Y Si Si Y Si Si Y Si Si Y Si Si Y Si Si Y Si Si Y Si Si Y Si Si Y Si Si Y Si Si Y Si Si", "substrate_atoms": 36, "positions_from_the_learned_potential_A": [[-2.36, -1.97, 7.04], [-0.14, -3.14, 7.01], [-3.42, -0.48, 9.04], [-5.51, 0.73, 9.57], [-2.15, -1.32, 11.21], [-0.12, -2.52, 11.93], [-3.38, -0.6, 13.42], [-5.4, 0.61, 14.13], [-2.22, -1.15, 15.87], [-0.12, -2.41, 16.29], [-3.51, -0.92, 18.29], [-5.71, 0.36, 18.5], [-4.48, 1.88, 7.04], [-2.26, 0.7, 7.01], [-5.69, -4.32, 9.04], [-1.27, -6.96, 9.57], [-4.27, 2.52, 11.21], [-2.24, 1.32, 11.93], [-5.5, 3.25, 13.42], [-1.16, -7.07, 14.17], [-4.49, -5.05, 15.73], [-2.38, -6.16, 16.34], [-5.55, 2.95, 18.11], [-1.21, 0.23, 18.4], [-0.24, -5.81, 7.04], [-4.53, -3.14, 7.01], [-1.3, -4.32, 9.04], [-3.39, -3.12, 9.57], [-6.54, -1.32, 11.21], [-4.51, -2.52, 11.93], [-1.25, -4.44, 13.42], [-3.27, -3.23, 14.14], [-6.6, -1.16, 15.81], [-4.52, -2.43, 16.29], [-1.36, -4.81, 18.36], [-3.56, -3.5, 18.54], [-3.35, 1.54, 31.14], [-2.84, -1.31, 31.39], [-0.76, -5.23, 31.38], [-5.05, -1.35, 29.22], [-1.28, -6.11, 29.24], [-2.32, -0.43, 29.24], [-3.35, 1.54, 27.11], [-2.84, -1.32, 27.14], [-0.75, -5.21, 27.14], [-5.05, -1.34, 25.04], [-1.29, -6.12, 25.02], [-2.31, -0.41, 25.02], [-3.34, 1.54, 22.87], [-2.84, -1.3, 22.91], [-0.76, -5.22, 22.9], [-5.06, -1.34, 20.93], [-1.31, -6.12, 20.7], [-2.33, -0.42, 20.67], [-0.1, -0.38, 31.14], [-6.09, 0.62, 31.39], [-4.02, -3.3, 31.38], [-1.8, -3.27, 29.22], [-4.54, -4.19, 29.24], [-5.58, 1.5, 29.24], [-0.09, -0.38, 27.11], [-6.1, 0.6, 27.14], [-4.0, -3.29, 27.14], [-1.79, -3.26, 25.03], [-4.54, -4.21, 25.02], [-5.55, 1.51, 25.01], [-0.1, -0.38, 22.89], [-6.08, 0.61, 22.9], [-4.01, -3.3, 22.92], [-1.79, -3.26, 20.96], [-4.56, -4.17, 20.75], [-5.6, 1.54, 20.74]], "relaxed_positions_A": [[-2.36, -1.97, 7.04], [-0.14, -3.14, 7.01], [-3.42, -0.48, 9.04], [-5.51, 0.73, 9.57], [-2.15, -1.32, 11.21], [-0.12, -2.52, 11.93], [-3.38, -0.6, 13.42], [-5.42, 0.55, 14.14], [-2.26, -1.2, 15.83], [-0.17, -2.46, 16.3], [-3.48, -0.92, 18.27], [-5.68, 0.38, 18.52], [-4.48, 1.88, 7.04], [-2.26, 0.7, 7.01], [-5.69, -4.32, 9.04], [-1.27, -6.96, 9.57], [-4.27, 2.52, 11.21], [-2.24, 1.32, 11.93], [-5.5, 3.25, 13.42], [-1.16, -7.1, 14.2], [-4.5, -5.13, 15.67], [-2.4, -6.2, 16.37], [-5.52, 2.96, 18.04], [-1.15, 0.22, 18.42], [-0.24, -5.81, 7.04], [-4.53, -3.14, 7.01], [-1.3, -4.32, 9.04], [-3.39, -3.12, 9.57], [-6.54, -1.32, 11.21], [-4.51, -2.52, 11.93], [-1.25, -4.44, 13.42], [-3.28, -3.26, 14.17], [-6.61, -1.21, 15.77], [-4.56, -2.49, 16.33], [-1.32, -4.81, 18.36], [-3.53, -3.5, 18.58], [-3.36, 1.53, 31.23], [-2.84, -1.32, 31.47], [-0.77, -5.24, 31.46], [-5.06, -1.35, 29.3], [-1.29, -6.12, 29.32], [-2.33, -0.43, 29.32], [-3.36, 1.53, 27.19], [-2.85, -1.33, 27.22], [-0.76, -5.22, 27.22], [-5.06, -1.35, 25.12], [-1.29, -6.12, 25.07], [-2.31, -0.4, 25.08], [-3.34, 1.54, 22.94], [-2.84, -1.29, 22.93], [-0.75, -5.23, 22.92], [-5.04, -1.34, 20.96], [-1.29, -6.13, 20.73], [-2.3, -0.43, 20.7], [-0.1, -0.39, 31.23], [-6.1, 0.61, 31.47], [-4.02, -3.31, 31.46], [-1.8, -3.28, 29.3], [-4.54, -4.2, 29.32], [-5.58, 1.49, 29.32], [-0.1, -0.39, 27.19], [-6.11, 0.59, 27.22], [-4.01, -3.3, 27.22], [-1.79, -3.27, 25.12], [-4.55, -4.21, 25.07], [-5.56, 1.5, 25.07], [-0.1, -0.37, 22.96], [-6.08, 0.62, 22.92], [-4.01, -3.3, 22.94], [-1.79, -3.27, 21.01], [-4.57, -4.17, 20.78], [-5.58, 1.54, 20.77]], "largest_force_eV_per_A": 0.02}, "run_times": ["structure search with the learned potential PET-MAD and D3 (72 atoms): 86 s on 16 vCPUs (AMD EPYC).", "r²SCAN+rVV10 relaxation of a slab in our DFT code, 3 runs (36 to 72 atoms): 69 to 254 s each on 16 vCPUs (Intel Xeon).", "r²SCAN+rVV10 single point of a slab in our DFT code, 3 runs (36 to 72 atoms): 58 to 175 s each on 16 vCPUs (Intel Xeon)."]}